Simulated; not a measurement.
{"formula": "ErMoO4F", "space_group": "P2_1/c", "property": "point defect", "of": {"defect": "Dy on Er's site"}, "method": {"name": "DD-RSH-CAM supercell at one k-point, with the atoms held where r²SCAN left them after a search in PBEsol, and corrected for its size, with the 4f electrons of Dy held in the core, as many as Dy³⁺ has", "program": "VASP 6.6.1, with our DFT code for the band gap and the permittivities, and pydefect 0.10.1 for the correction", "known_error": "This sort of defect wasn't checked systematically, but donors' levels deeper than 0.1 eV were 0.4 eV from measured ones on average, and anion vacancies' 0.2 eV; any level at which the 4f shell of Dy gains or loses an electron is missing, and so is any charge that needs one."}, "notes": ["Charges from +2 to −2 were calculated, in a supercell of 84 atoms whose images lie 9.8 Å apart. There, at one mean-value k-point, away from Γ, VASP relaxed 15 defect structures with PBEsol, and then, with r²SCAN, the best at each charge that the defect held. A relaxation stops, often at its first step in the second functional, once it is predicted to gain under 4 meV more in the first or 8 meV in the second, and that gain is counted. One that runs out of steps may have up to 50 meV left. The size correction (after Kumagai and Oba) uses a static permittivity of 8.9 to 11.6 by axis.", "The 4f electrons of Dy are held in the core, so any band edge, level or trapping that they would bring is left out.", "An electron that might trap itself beside it wasn't sought. Only the nearest neighbours are listed, so longer bonds may be left out.", "The remaining notes are on the crystal's structure and ground state.", "Er is calculated as trivalent, with its 4f electrons held in the core, so their moment and levels are left out. Its PAW file is pslibrary's, regenerated with an added f projector that was set by agreement with VASP.", "The gap in r²SCAN is usually too narrow, but the 4f levels that are left out, above all Pr's and Tb's, can really lie inside a wide gap, and make the real one narrower still."], "caution": "Some of these results are doubtful; see the notes after them.", "structure": {"cell": {"a": 5.161, "b": 12.183, "c": 6.587, "beta": 113.22}, "sites": [["Er", "4e", 0.1388, 0.0506, 0.3006], ["Mo", "4e", 0.4221, 0.1437, 0.871], ["O", "4e", 0.1905, 0.0651, 0.9625], ["O", "4e", 0.2602, 0.6536, 0.4039], ["O", "4e", 0.3081, 0.2219, 0.2945], ["O", "4e", 0.4976, 0.069, 0.6628], ["F", "4e", 0.0427, 0.5984, 0.9623]], "relaxed_in": "r²SCAN", "starting_structure": "a calculated one from the Materials Project"}, "values": {"host_band_gap_eV": 6.98, "stable_charges": null, "transition_levels": [{"charges": "+1/0", "above_valence_band_eV": null, "below_conduction_band_eV": null}]}, "ground_state": {"method": "r²SCAN", "program": "our DFT code", "energy_above_hull_meV_per_atom": 0, "magnetic_order_without_4f_moments": "none"}, "notes_on_the_results": {"notes": ["VASP then ran DD-RSH-CAM on two of the defect's structures and on the perfect cell, with the atoms held. Those are the states that were stable in r²SCAN or might become so, and the hybrid hasn't tested any other charge. The valence-band top is the perfect cell's highest level, moved by r²SCAN's step from its k-point to the true top, and the gap of 7.0 eV is DD-RSH-CAM's by our DFT code. The 4f electrons of Er are held in the core, so any band edge, level or trapping that they would bring is left out. DD-RSH-CAM's share of exact exchange falls from 100% at short range to 28% at long range, which is the inverse of the crystal's electronic permittivity, and is half way between at 0.3 Å. Where a band edge is made of d levels whose shell isn't full, DD-RSH-CAM's gap can be far too wide: by 1 to 3 eV in the monoxides from MnO to NiO (Liu et al., 2020, J. Phys.: Condens. Matter 32, 015502). In our tests it is 0.7 eV too wide in TiO₂, whose shell is empty, and in LiCoO₂, whose cobalt has no moment, it is 6.5 eV where HSE06 gives 4.2.", "The study in r²SCAN has these doubts. A hole traps itself beside it by 0.69 eV, and in the perfect crystal by 0.66 eV, so the defect hardly binds it, and the energy and levels at a charge of +1 aren't counted. The hybrid ran only on its structures, so a level beside a charge of +1 isn't settled here either.", "As the Fermi level rises through the gap, the defect's charge seems to go from +1 to 0. (+1/0) isn't settled, and came out 1.70 eV above the valence-band top and 5.28 eV below the conduction-band bottom. No negative state was found to be stable in the gap.", "Counting from the valence-band top, the study from r²SCAN's energies, in HSE06's gap of 5.2 eV, has (+1/0) at 0.69 eV. That puts (+1/0) 4.55 eV below HSE06's conduction-band bottom. That study's energy at a charge of +1 isn't plain r²SCAN's, whose self-interaction tends to spread a carrier. The trapped hole's energy is taken from its orbital, as calculated in the same structure without that carrier. Not all of that study's levels are settled.", "At a charge of 0, it has 2 F at 2.22 to 2.29 Å and 6 O at 2.28 to 2.40 Å, where Er had 2 F at 2.19 to 2.26 Å and 6 O at 2.27 to 2.38 Å. At a charge of +1, with one unpaired electron and 92% of the atoms' spin on two O and one Mo, it has 2 F at 2.21 to 2.28 Å and 6 O at 2.31 to 2.40 Å, where Er had 2 F at 2.19 to 2.26 Å and 6 O at 2.27 to 2.38 Å.", "At a charge of +1, DD-RSH-CAM leaves a force of 2.2 eV/Å, net of any in the perfect cell, on an atom, so that state might gain up to some tenths of an eV by relaxing. With self-interaction taken out, the study in r²SCAN traps a hole 0.69 eV from the valence-band top, at a charge of +1. Methods can differ by half an eV or more on such a carrier, even on one structure."]}, "run_times": {"this_property": ["Our DFT code, r²SCAN DFPT permittivity and Born charges with their ground state (28 atoms, 24 k-points): 2.5 min on 16 vCPUs (AMD EPYC).", "Our DFT code, RPA@r²SCAN dielectric matrix at one q-point with its ground state (28 atoms, 3 k-points, 1,588 empty bands, 150 eV screening cutoff): 72 s on 16 vCPUs (Intel Xeon).", "Our DFT code, DD-RSH-CAM single point (28 atoms, 18 k-points): 2.6 min on 16 vCPUs (Intel Xeon).", "Our DFT code, DD-RSH-CAM's screened stand-in single point with band energies (28 atoms, 18 k-points, bands at 3 k-points): 5.0 min on 16 vCPUs (Intel Xeon).", "Our DFT code, r²SCAN single point (28 atoms, 24 k-points): 15 s on 4 vCPUs (AMD EPYC).", "Our DFT code, HSE06 single point with band energies (28 atoms, 18 k-points, bands at 3 k-points): 3.5 min on 16 vCPUs (AMD EPYC).", "Our DFT code, r²SCAN single point with band energies (28 atoms, 48 k-points, bands at 4 k-points): 10 s on 16 vCPUs (AMD EPYC).", "Our DFT code, r²SCAN DFPT Γ-point phonons, permittivity and Born charges with their ground state (28 atoms, 24 k-points): 32 min on 16 vCPUs (Intel Xeon).", "pydefect, finite-size charge corrections, 20 runs: 2 to 6 s each on 4 vCPUs, summing to 54 s.", "Its runs, timed or not, include those on the perfect crystal, and the semilocal search for the defect's structures."]}}